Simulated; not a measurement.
{"formula": "NaCoHP2O7", "space_group": "P1", "property": "relaxed structure and formation energy", "method": {"name": "r²SCAN+U (U = 2.3 eV on Co)", "program": "dft", "known_error": "On oxides and halides with a U in our tests, it missed measured formation enthalpies by 0.03 eV per atom and volumes by 1% on average. Its competing phases and elements may have used any of our builds. Put on one zero, their energies agreed within 0.13 meV per atom in nine of ten, but about one magnetic run in fifty ended in another state."}, "notes": ["The hull is built from a list of measured and predicted phases of these elements, in the same method. Most of those were relaxed by a learned potential and then loosely by DFT, which in a few left the potential's cell as it was.", "The energies of the metals with a U, and of O₂, F₂ and Cl₂, each have a shift that is fitted to measured formation enthalpies.", "A label such as Na1 counts that element's sites, in the structure's order.", "The crystal's structure is within 0.1 Å of space group P-1.", "The formation energy is relative to bcc Na, Co's fitted energy, H₂ molecules, black P (measured enthalpies usually start from red P or else from white P, which lies higher) and O₂'s fitted energy.", "Its gap is called direct or indirect in the zone of the magnetic cell, which is twice as large as the crystal's primitive cell and folds its bands.", "In our tests on oxides, the gap in r²SCAN with a U missed measured ones by 0.5 eV on average, and was about as often too wide as too narrow.", "r²SCAN+U can choose the wrong magnetic order, or give one to a crystal that really has none."], "caution": "Some of these results are doubtful; see the notes after them.", "structure": {"cell": {"a": 6.521, "b": 6.515, "c": 6.646, "alpha": 84.17, "beta": 66.75, "gamma": 87.57}, "sites": [["Na", "1a", 0, 0, 0], ["Na", "1a", 0.376, 0.6792, 0.5183], ["Co", "1a", -0.0286, 0.4895, 0.3727], ["Co", "1a", 0.4058, 0.1949, 0.1469], ["H", "1a", 0.1141, 0.6296, 0.9586], ["H", "1a", 0.2635, 0.0506, 0.561], ["P", "1a", -0.0508, -0.0177, 0.4809], ["P", "1a", 0.4308, 0.6997, 0.0364], ["P", "1a", 0.5236, 0.2189, 0.6251], ["P", "1a", 0.8557, 0.4614, 0.8926], ["O", "1a", -0.0378, 0.5492, 0.0409], ["O", "1a", 0.0269, 0.4559, 0.6621], ["O", "1a", 0.0539, 0.17, 0.3159], ["O", "1a", 0.0707, 0.9296, 0.6331], ["O", "1a", 0.3079, 0.7509, 0.8853], ["O", "1a", 0.3258, 0.5129, 0.2034], ["O", "1a", 0.3536, 0.226, 0.856], ["O", "1a", 0.4156, 0.1309, 0.4783], ["O", "1a", 0.4595, 0.8767, 0.1528], ["O", "1a", 0.6392, 0.4175, 0.5073], ["O", "1a", 0.6753, 0.6283, 0.878], ["O", "1a", 0.7039, 0.0516, 0.6388], ["O", "1a", 0.7403, 0.2625, 0.0092], ["O", "1a", 0.9223, 0.8059, 0.3625]], "relaxed_in": "r²SCAN+U (U = 2.3 eV on Co)", "before_relaxation": {"source": "a calculated one from the Materials Project", "space_group": "P1", "cell": {"a": 6.585, "b": 6.603, "c": 6.748, "alpha": 84.55, "beta": 67.07, "gamma": 88.21}, "sites": [["Na", "1a", 0, 0, 0], ["Na", "1a", 0.4521, 0.7201, 0.5113], ["Co", "1a", 0.0458, 0.5316, 0.3633], ["Co", "1a", 0.4762, 0.2342, 0.1306], ["H", "1a", 0.1964, 0.6693, 0.9469], ["H", "1a", 0.3355, 0.0953, 0.5504], ["P", "1a", 0.0258, 0.0259, 0.464], ["P", "1a", 0.5027, 0.7385, 0.0287], ["P", "1a", 0.6017, 0.2627, 0.6099], ["P", "1a", 0.9263, 0.5007, 0.8848], ["O", "1a", 0.0353, 0.5912, 0.029], ["O", "1a", 0.0928, 0.4962, 0.6551], ["O", "1a", 0.132, 0.2125, 0.302], ["O", "1a", 0.1458, 0.973, 0.6166], ["O", "1a", 0.3783, 0.7853, 0.8789], ["O", "1a", 0.3955, 0.5563, 0.1978], ["O", "1a", 0.4376, 0.2724, 0.8391], ["O", "1a", 0.489, 0.1748, 0.4672], ["O", "1a", 0.54, 0.9185, 0.1367], ["O", "1a", 0.7182, 0.4597, 0.49], ["O", "1a", 0.7453, 0.6672, 0.8724], ["O", "1a", 0.7818, 0.0952, 0.6201], ["O", "1a", 0.8081, 0.3038, 0.0013], ["O", "1a", 0.9951, 0.8486, 0.3488]]}}, "values": {"formation_energy_eV_per_atom": -2.175, "energy_above_hull_meV_per_atom": 0, "band_gap_eV": 3.84, "gap_is_direct": true, "least_direct_gap_eV": 3.84, "density_g_per_cm3": 3.31, "volume_Å3_per_atom": 10.75, "magnetic_order": "antiferromagnetic", "kind_of_order_is_decided_in_this_method": true, "net_moment_μB_per_formula_unit": 0.0, "dimensions_of_bonding": 3, "is_polar": false, "nearest_neighbours_Å": {"H–O": 1.05, "P–O": 1.5, "Co–O": 2.05, "Na–O": 2.34}, "neighbours": {"Na1 and Na2": "7 O (6 at 2.34 to 2.62 and 1 at 2.93 to 2.94 Å) [more O from 3.37 Å]", "Co1 and Co2": "6 O at 2.05 to 2.23 Å [CoO₆ octahedron, angles 80 to 98°]", "H1 and H2": "2 O (1 at 1.05 to 1.06 and 1 at 1.40 to 1.41 Å) (169 to 170° apart)", "P1, P2, P3 and P4": "4 O at 1.50 to 1.61 Å", "O1 and O8": "1 H at 1.05 to 1.06 Å, 1 P at 1.57 Å, 1 Co at 2.22 to 2.23 Å (P–O–Co 140 to 141°) and 1 Na at 2.93 to 2.94 Å", "O2, O7, O9, O10, O13 and O14": "1 P at 1.50 to 1.51 Å, 1 Co at 2.05 to 2.09 Å (P–O–Co 127 to 138°) and 1 Na at 2.34 to 2.58 Å", "O3 and O6": "1 P at 1.54 Å, 2 Co at 2.13 to 2.16 Å and 1 Na at 2.59 to 2.62 Å", "O4 and O5": "1 H at 1.40 to 1.41 Å, 1 P at 1.52 Å and 2 Na at 2.39 to 2.45 Å", "O11 and O12": "2 P at 1.59 to 1.61 Å (137° apart)"}, "shortest_distances_of_other_pairs_Å": {"Na–P": 3.07, "Co–Co": 3.28, "Na–Co": 3.46, "Na–Na": 3.92}, "lowest_mixture_of_other_formulas": [{"formula": "Na2H2P2O7", "space_group": "Fddd", "share_of_atoms": 0.542, "formation_energy_eV_per_atom": -2.191, "structure_is_from": "the Materials Project"}, {"formula": "Co2P2O7", "space_group": "P2_1/c", "share_of_atoms": 0.458, "formation_energy_eV_per_atom": -2.133, "structure_is_from": "the Materials Project"}], "energy_above_that_mixture_meV_per_atom": -11}, "notes_on_the_results": {"notes": ["DFT reaches this structure both by itself and after a learned potential has taken the relaxation's first steps. No distortion of lower symmetry was looked for, except any that an order of spins or orbitals brings, so the crystal may be unstable against one.", "The crystal's relaxation moved far from the starting structure.", "Through its 7 O, each Na shares edges with 1 Na, 2 Co and 1 P, and corners with 2 Co and 5 P. Through its 6 O, each Co shares edges with 2 Na and 1 Co, and corners with 2 Na and 6 P. Through their 4 O, P1 and P2 each share an edge with 1 Na, and corners with 2 Na, 3 Co and 1 P (P–O–P 137°). Through their 4 O, P3 and P4 each share corners with 3 Na, 3 Co and 1 P (P–O–P 137°).", "Occupations of the d shells' natural orbitals, out of 1 for each spin, with U = 2.3 eV on Co: Co1, majority 1.00 × 3, 0.99 × 2 and minority 1.00 × 2, 0.10, 0.09, 0.03; Co2, majority 1.00 × 3, 0.99 × 2 and minority 1.00 × 2, 0.10, 0.09, 0.03.", "The electrons with a U may settle in several states, and this is the lowest that a search found in this cell."]}, "run_times": {"relaxation_and_ground_state": ["The learned potential PET-OMat, first guess at the structure, which DFT may not use (24 atoms): 15 s on 4 vCPUs (AMD EPYC).", "r²SCAN+U single point, 29 runs (spin-polarised): from 12 s (24 atoms, 48 k-points, light settings) to 51 s (24 atoms, 48 k-points) on 16 vCPUs, summing to 16 min.", "r²SCAN+U single point (24 atoms, 48 k-points, light settings): 26 s on 4 vCPUs (Intel Xeon).", "r²SCAN+U search for the lowest filling of the orbitals, 2 runs (24 atoms, 12 k-points, spin-polarised, light settings): 5.7 to 7.0 min each on 4 vCPUs (Intel Xeon).", "r²SCAN+U search for the lowest filling of the orbitals (48 atoms, 6 k-points, spin-polarised, light settings): 52 s on 16 vCPUs (Intel Xeon).", "r²SCAN+U relaxation, 7 runs (spin-polarised): from 49 s (24 atoms, 48 k-points, 10 steps) to 5.0 min (48 atoms, 80 k-points, 2 steps) on 16 vCPUs, summing to 14 min.", "r²SCAN+U single point with band energies, 2 runs (48 atoms, 80 k-points, spin-polarised): 2.5 min (bands at 85 k-points) and 3.5 min (bands at 45 k-points) on 16 vCPUs.", "Together these used 11 vCPU-hours."]}}